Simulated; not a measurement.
{"material": "amorphous Sn₄₈In₃₈Ge₁₄ oxide", "family": "amorphous oxide semiconductors", "design": {"base": "Sn", "second": "In", "second_percent": 38, "third": "Ge", "third_percent": 14, "fourth": null, "fourth_percent": 0}, "nominal_atomic_percent": {"Ge": 4.98, "In": 13.52, "O": 64.41, "Sn": 17.08}, "method": "One cell of this glass, which learned potentials quenched from the melt and DFT then relaxed. One cell's values scatter about the glass's. Springs kept the hot anions from pairing. So fast a quench leaves more disorder than a real glass has, and the composition may really crystallise or unmix. VASP then calculated the cells in r²SCAN+rVV10 at one k-point, without spin. A cell counts as relaxed if no force is over 0.15 eV/Å. A learned potential proposes how the ions follow a strain or a field, and directions in which it slides are pinned. That can leave one cell's modulus a fifth too high. The moduli are Voigt's averages, an upper bound. Neighbours are counted within 1.32 times the cation's usual distance to its three nearest anions, and their means are over the cations. The mean bond length averages each kind of bond's median. The formation energy is from the elements' crystals and molecules, whose runs had their own cutoff and k-meshes, with no correction. The electrons' responses are plain r²SCAN's. ε∞ is from our DFT code, by perturbation theory on a 3×3×3 mesh, with the cells as VASP had relaxed them. The ions' part of κ is VASP's, with Born charges from a finite field at one k-point. The spectrum is VASP's, of independent electrons on a 3×3×3 mesh, with the empty bands raised by HSE06's shift. Tauc's line is fitted where α is 30,000 to 200,000 per cm, and no gap is given where it ends well below the cells' lowest transitions. The index is at 633 nm, from our DFT code's ε∞, with that spectrum's dispersion.", "check_against_measurements": {"summary": "Against measurements on dense films and bulk glasses of oxides and oxynitrides, this method's mean error, and its root-mean-square error in a change, were: density 1% low and 5% (45 cases); Young's modulus 18% low and 21% (29 cases); index 1% high and 3% (34 cases); dielectric constant κ 3% low and 37% (76 cases); Tauc gap 13% low and 23% (31 cases, and 1 with no value). Over amorphous materials of all sorts, they were 1% high and 2% for 50 bond lengths, and 1% high and 13% for 53 coordination numbers. No formation energy or thermal conductivity was compared. Those cases had ε∞ from VASP's finite field at one k-point, so the index and κ with our DFT code's ε∞ haven't been compared with measurements.", "properties": {"density": {"bar": "met", "least_change_taken_as_resolved": "12%"}, "Young's modulus": {"bar": "missed, with an error in a change of 21% (23% among films), against a bar of 11% and 64% for predicting no change", "least_change_taken_as_resolved": "26%"}, "refractive index": {"bar": "missed, with an error in a change of 4.1% among films, against a bar of 3.5% and 19% for predicting no change", "least_change_taken_as_resolved": "7%"}, "dielectric constant κ": {"bar": "missed, with an error in a change of 37% (45% among films), against a bar of 15% and 90% for predicting no change", "least_change_taken_as_resolved": "57%"}, "mean bond length": {"bar": "missed, with an error in a change of 2.7% among films, against a bar of 2% and 22% for predicting no change", "least_change_taken_as_resolved": "4%"}, "mean coordination number": {"bar": "missed, with an error in a change of 13% (15% among films), against a bar of 10% and 69% for predicting no change", "least_change_taken_as_resolved": "17%"}}}, "atoms_in_the_cell": {"Ge": 5, "In": 14, "O": 65, "Sn": 17}, "density_g_per_cm3": 6.378, "youngs_modulus_gpa": 95.743, "mean_coordination": 5.556, "mean_bond_length_angstrom": 2.073, "formation_energy_ev_per_atom": -1.757, "static_dielectric_constant": 15.317, "refractive_index": 2.099, "bulk_modulus_gpa": 110.457, "shear_modulus_gpa": 35.316, "electronic_dielectric_constant": 4.187, "hse06_gap_between_levels_at_gamma_ev": 2.308, "failures": [], "structure_from_the_learned_potential": {"cubic_cell_side_angstrom": 10.97, "positions_angstrom": {"Ge": [[1.117, 0.351, 6.292], [3.512, 2.503, 2.31], [10.006, 4.151, 7.2], [7.906, 0.238, 5.295], [8.858, 7.096, 9.14]], "In": [[6.174, 6.971, 3.502], [0.323, 9.157, 4.327], [3.837, 10.682, 4.4], [5.485, 5.609, 0.328], [5.56, 2.137, 10.658], [6.767, 3.334, 2.249], [9.098, 6.605, 5.718], [8.645, 4.052, 10.105], [0.442, 9.649, 9.504], [1.75, 10.726, 1.474], [0.01, 2.911, 1.684], [6.386, 5.469, 7.28], [5.718, 0.765, 7.756], [8.86, 3.245, 4.643]], "O": [[3.494, 3.165, 3.929], [1.612, 6.266, 10.121], [9.291, 5.22, 4.102], [1.448, 1.262, 4.83], [0.367, 3.692, 3.51], [10.625, 7.847, 8.758], [9.746, 9.624, 3.025], [10.897, 10.089, 6.092], [1.105, 1.093, 7.845], [7.339, 1.319, 6.496], [6.915, 9.906, 8.159], [5.095, 7.294, 7.251], [10.782, 7.265, 4.782], [6.867, 3.818, 0.104], [0.617, 4.942, 1.217], [0.114, 0.877, 2.132], [10.729, 5.732, 7.289], [2.998, 9.06, 0.692], [8.378, 8.424, 10.302], [4.287, 1.791, 9.05], [8.062, 9.514, 5.557], [8.405, 4.555, 6.519], [8.34, 10.557, 0.988], [7.058, 1.296, 9.457], [5.915, 10.074, 10.935], [1.245, 7.157, 2.373], [4.714, 3.371, 1.426], [4.112, 4.442, 10.058], [4.07, 7.094, 3.982], [10.922, 8.809, 0.474], [4.829, 1.118, 5.663], [7.582, 5.666, 9.043], [10.757, 3.181, 5.99], [2.818, 5.441, 7.623], [1.802, 5.268, 4.792], [5.35, 7.275, 10.144], [6.719, 3.176, 4.325], [9.685, 6.781, 1.891], [3.403, 0.771, 2.464], [8.832, 2.625, 2.477], [2.628, 10.383, 6.146], [7.294, 0.181, 3.548], [9.732, 5.922, 10.219], [5.034, 9.453, 5.845], [3.043, 3.089, 6.439], [10.014, 2.616, 10.912], [4.34, 10.081, 8.611], [7.053, 6.972, 5.357], [9.761, 3.13, 8.553], [5.077, 5.106, 5.437], [9.345, 1.128, 4.687], [6.473, 5.483, 2.162], [2.254, 7.623, 6.342], [1.322, 0.345, 10.475], [2.169, 2.895, 1.241], [5.447, 3.588, 7.491], [9.812, 0.057, 9.322], [2.103, 9.523, 3.299], [6.154, 1.316, 1.523], [7.125, 8.425, 2.214], [8.312, 7.522, 7.485], [1.669, 3.381, 9.502], [3.548, 6.106, 1.26], [4.75, 9.387, 2.9], [2.26, 8.544, 8.788]], "Sn": [[7.894, 10.489, 9.83], [0.184, 6.787, 0.484], [1.331, 6.77, 8.145], [5.037, 3.069, 5.471], [4.411, 8.941, 10.227], [9.182, 0.591, 2.676], [3.439, 3.515, 8.357], [1.623, 3.234, 5.017], [2.419, 4.661, 0.173], [8.986, 8.592, 1.443], [6.259, 10.316, 1.95], [3.14, 7.864, 2.372], [3.392, 6.1, 5.681], [6.687, 8.578, 6.662], [3.564, 8.947, 7.178], [0.159, 5.768, 3.429], [0.2, 1.79, 9.476]]}}, "structure_relaxed_by_dft": {"cubic_cell_side_angstrom": 10.94, "positions_angstrom": {"Ge": [[1.108, 0.383, 6.287], [3.51, 2.478, 2.293], [9.98, 4.141, 7.184], [7.899, 0.223, 5.282], [8.814, 7.068, 9.13]], "In": [[6.143, 6.961, 3.488], [0.32, 9.164, 4.37], [3.81, 10.651, 4.371], [5.51, 5.608, 0.279], [5.535, 2.123, 10.636], [6.754, 3.35, 2.241], [9.069, 6.596, 5.701], [8.618, 4.019, 10.076], [0.434, 9.615, 9.474], [1.718, 10.664, 1.466], [0.01, 2.912, 1.674], [6.373, 5.431, 7.264], [5.701, 0.777, 7.728], [8.832, 3.225, 4.641]], "O": [[3.484, 3.14, 3.916], [1.621, 6.257, 10.094], [9.271, 5.2, 4.102], [1.443, 1.257, 4.797], [0.383, 3.692, 3.491], [10.591, 7.821, 8.735], [9.734, 9.603, 3.028], [10.849, 10.08, 6.147], [1.13, 1.204, 7.798], [7.333, 1.318, 6.477], [6.903, 9.875, 8.133], [5.037, 7.252, 7.204], [10.748, 7.262, 4.764], [6.845, 3.798, 0.1], [0.619, 4.917, 1.19], [0.118, 0.874, 2.117], [10.708, 5.722, 7.262], [2.976, 9.034, 0.688], [8.357, 8.405, 10.286], [4.253, 1.769, 9.045], [8.059, 9.463, 5.549], [8.369, 4.55, 6.518], [8.32, 10.539, 0.981], [7.046, 1.305, 9.432], [5.881, 10.056, 10.898], [1.257, 7.112, 2.355], [4.701, 3.38, 1.42], [4.115, 4.438, 10.014], [4.049, 7.074, 3.989], [10.904, 8.795, 0.487], [4.819, 1.099, 5.631], [7.518, 5.651, 9.06], [10.72, 3.178, 5.957], [2.804, 5.415, 7.608], [1.808, 5.261, 4.793], [5.342, 7.285, 10.083], [6.704, 3.162, 4.31], [9.656, 6.75, 1.891], [3.395, 0.743, 2.44], [8.809, 2.626, 2.472], [2.604, 10.356, 6.121], [7.275, 0.17, 3.543], [9.706, 5.889, 10.193], [5.02, 9.424, 5.809], [3.033, 3.071, 6.42], [9.963, 2.573, 10.89], [4.33, 10.076, 8.564], [7.024, 6.95, 5.34], [9.732, 3.108, 8.527], [5.071, 5.079, 5.421], [9.344, 1.108, 4.672], [6.472, 5.492, 2.137], [2.22, 7.611, 6.327], [1.335, 0.336, 10.428], [2.164, 2.877, 1.231], [5.435, 3.543, 7.473], [9.789, 0.059, 9.283], [2.092, 9.483, 3.306], [6.118, 1.316, 1.54], [7.114, 8.41, 2.214], [8.27, 7.481, 7.473], [1.657, 3.383, 9.492], [3.576, 6.099, 1.251], [4.737, 9.33, 2.88], [2.273, 8.527, 8.782]], "Sn": [[7.874, 10.464, 9.802], [0.188, 6.765, 0.483], [1.333, 6.753, 8.127], [5.023, 3.048, 5.45], [4.369, 8.932, 10.18], [9.158, 0.595, 2.661], [3.416, 3.487, 8.341], [1.623, 3.231, 4.998], [2.434, 4.653, 0.18], [8.97, 8.571, 1.452], [6.236, 10.29, 1.943], [3.136, 7.837, 2.367], [3.399, 6.095, 5.691], [6.658, 8.546, 6.643], [3.546, 8.931, 7.146], [0.163, 5.759, 3.43], [0.205, 1.786, 9.458]]}}, "run_times": ["r²SCAN response to a field in our DFT code, 4 runs (101 to 104 atoms): 29 to 33 s each on one H100."]}